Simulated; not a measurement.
{"formula": "La6P2N", "space_group": "P2_1/c", "property": "relaxed structure and formation energy", "method": {"name": "r²SCAN+rVV10", "program": "dft"}, "notes": ["A learned potential took the relaxation's first steps, and DFT finished it. No distortion of lower symmetry was looked for, except any that an order of spins or orbitals brings, so the crystal may be unstable against one.", "The hull is built from a list of measured and predicted phases of these elements, in the same method. Most of those were relaxed by a learned potential and then loosely by DFT, which in a few left the potential's cell as it was.", "The states at the Fermi level are averaged over about 0.1 eV.", "A label such as La1 counts that element's sites, in the structure's order.", "The formation energy is relative to double hcp La, black P (measured enthalpies usually start from red P or else from white P, which lies higher) and N₂ molecules.", "Our list of phases has no other structure of this formula, so none was compared.", "r²SCAN+rVV10 can give a metal moments that are too large, or that the real one lacks, and can choose the wrong order."], "caution": "Some of these results are doubtful; see the notes after them.", "structure": {"cell": {"a": 6.608, "b": 7.705, "c": 11.54, "beta": 122.87}, "sites": [["La", "4e", 0.1028, 0.0356, 0.244], ["La", "4e", 0.1965, 0.7032, 0.0565], ["La", "4e", 0.3852, 0.174, 0.0478], ["P", "4e", 0.3219, 0.118, 0.7524], ["N", "2a", 0, 0, 0]], "relaxed_in": "r²SCAN+rVV10", "before_relaxation": {"source": "a calculated one from the Alexandria database", "space_group": "P2_1/c", "cell": {"a": 6.631, "b": 7.743, "c": 11.522, "beta": 123.31}, "sites": [["La", "4e", 0.1004, 0.0389, 0.2433], ["La", "4e", 0.198, 0.7098, 0.0589], ["La", "4e", 0.3877, 0.1756, 0.0486], ["P", "4e", 0.3165, 0.1165, 0.752], ["N", "2a", 0, 0, 0]]}}, "values": {"formation_energy_eV_per_atom": -1.129, "energy_above_hull_meV_per_atom": 44, "cohesive_energy_eV_per_atom": 5.27, "band_gap_eV": 0.0, "states_at_fermi_level_per_eV_per_atom": 0.72, "unenhanced_sommerfeld_coefficient_mJ_per_K2_per_mol_of_atoms": 1.7, "density_g_per_cm3": 6.12, "volume_Å3_per_atom": 27.41, "magnetic_order": "ferromagnetic", "kind_of_order_is_decided_in_this_method": false, "net_moment_μB_per_formula_unit": 0.42, "dimensions_of_bonding": 3, "is_polar": false, "nearest_neighbours_Å": {"La–N": 2.53, "La–P": 3.01}, "neighbours": {"La1": "1 N at 2.53 Å, 3 P (1 at 3.01, 1 at 3.07 and 1 at 3.96 Å) and 12 La at 3.54 to 4.13 Å", "La2": "1 N at 2.53 Å, 3 P (1 at 3.04, 1 at 3.15 and 1 at 3.41 Å) and 9 La at 3.48 to 3.98 Å", "La3": "1 N at 2.66 Å, 3 P (1 at 3.05, 1 at 3.06 and 1 at 3.23 Å) and 10 La at 3.48 to 4.13 Å", "P": "9 La (8 at 3.01 to 3.41 and 1 at 3.96 Å)", "N": "6 La (4 at 2.53 and 2 at 2.66 Å) [NLa₆ octahedron, angles 84 to 96°]"}, "lowest_mixture_of_other_formulas": [{"formula": "La6P5", "space_group": "C2/m", "share_of_atoms": 0.489, "formation_energy_eV_per_atom": -1.663, "structure_is_from": "Alexandria"}, {"formula": "La4N3", "space_group": "R-3m", "share_of_atoms": 0.259, "formation_energy_eV_per_atom": -1.388, "structure_is_from": "OQMD"}, {"formula": "La", "share_of_atoms": 0.252}], "energy_above_that_mixture_meV_per_atom": 44}, "notes_on_the_results": {"notes": ["Through its 3 P and 1 N, La1 shares a face with 1 La, edges with 4 La, and corners with 18 La (La–P/N–La 68 to 180°). Through its 3 P and 1 N, La2 shares edges with 7 La, and corners with 15 La (La–P/N–La 71 to 180°). Through its 3 P and 1 N, La3 shares a face with 1 La, edges with 5 La, and corners with 16 La (La–P/N–La 68 to 180°).", "The magnetic order is undecided, since no order with opposed spins was tried."], "on_the_method": {"known_error": "On compounds with a large volume per atom in our tests, it missed measured formation enthalpies by 0.06 eV per atom and volumes by 1.7% on average. Its competing phases and elements may have used any of our builds. Put on one zero, their energies agreed within 0.13 meV per atom in nine of ten, but about one magnetic run in fifty ended in another state."}}, "run_times": {"relaxation_and_ground_state": ["The learned potential PET-MAD, first guess at the structure, which DFT may not use (18 atoms): 11 s on 4 vCPUs (Intel Xeon).", "r²SCAN+rVV10 single point, 6 runs (18 atoms): from 9 s (72 k-points, light settings) to 90 s (180 k-points, spin-polarised) on 16 vCPUs, summing to 3.4 min.", "r²SCAN+rVV10 relaxation, 2 runs (18 atoms, 80 k-points, 7 steps): 32 s and 71 s (spin-polarised) on 16 vCPUs (AMD EPYC).", "r²SCAN+rVV10 single point with band energies (18 atoms, 180 k-points, bands at 162 k-points, spin-polarised): 92 s on 16 vCPUs (AMD EPYC).", "Together these used 1.8 vCPU-hours."]}}